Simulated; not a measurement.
{"formula": "CaY2O4", "space_group": "Cmcm", "property": "point defect", "of": {"defect": "O vacancy", "site": ["O", "4c", 0, 0.4673, 0.25]}, "method": {"name": "HSE06 supercell at one k-point, with the atoms held where r²SCAN left them after a search in PBEsol, and corrected for its size", "program": "VASP 6.6.1, with our DFT code for the band gap and the permittivities, and pydefect 0.10.1 for the correction", "known_error": "Seven anion vacancies' levels were 0.5 eV from measured ones on average."}, "notes": ["The remaining notes are on the crystal's structure and ground state.", "The gap in r²SCAN is typically 20 to 30% too narrow, by our tests."], "caution": "Some of these results are doubtful; see the notes after them.", "values": {"host_band_gap_eV": 4.72, "stable_charges": [2, 1, 0], "further_charges_may_be_stable": true, "transition_levels": [{"charges": "+2/+1", "above_valence_band_eV": 3.06, "below_conduction_band_eV": 1.66}, {"charges": "+1/0", "above_valence_band_eV": 4.34, "below_conduction_band_eV": 0.38}]}, "structure": {"cell": {"a": 3.299, "b": 10.991, "c": 10.884}, "sites": [["Ca", "4c", 0, 0.1122, 0.25], ["Y", "8f", 0, 0.3677, 0.0745], ["O", "4a", 0, 0, 0], ["O", "4c", 0, 0.4673, 0.25], ["O", "8f", 0, 0.2673, 0.6133]], "relaxed_in": "r²SCAN", "starting_structure": "a calculated one from the Materials Project"}, "ground_state": {"method": "r²SCAN", "program": "our DFT code", "energy_above_hull_meV_per_atom": 74, "magnetic_order": "none"}, "notes_on_the_results": {"notes": ["Charges from +2 to 0 were calculated, in a supercell of 70 atoms whose images lie 9.9 Å apart. There, at one mean-value k-point, away from Γ, VASP relaxed eight defect structures with PBEsol, and then, with r²SCAN, the best at each charge that the defect held. A relaxation stops, often at its first step in the second functional, once it is predicted to gain under 4 meV more in the first or 8 meV in the second, and that gain is counted. One that runs out of steps may have up to 50 meV left. The size correction (after Kumagai and Oba) uses a static permittivity of 17 to 45 by axis. Of three sites it is on the one that is lowest at a charge of +2, by 0.09 and 0.98 eV in PBEsol. Its other charges were started only there, and on another site its levels may differ.", "VASP then ran HSE06 on three of the defect's structures and on the perfect cell, with the atoms held. Those are the states that were stable in r²SCAN or might become so, and the hybrid hasn't tested any other charge. The valence-band top is the perfect cell's highest level, moved by r²SCAN's step from its k-point to the true top, and the gap of 4.7 eV is HSE06's by our DFT code.", "As the Fermi level rises through the gap, the defect's charge goes from +2 to +1, then 0. (+2/+1) lies 3.06 eV above the valence-band top and 1.66 eV below the conduction-band bottom. (+1/0) lies 4.34 eV above the valence-band top and 0.38 eV below the conduction-band bottom. No negative state was found to be stable in the gap.", "Counting from the valence-band top, the study from r²SCAN's energies, in the same gap, has (+2/+1) at 3.01 eV; (+1/0) at 4.41 eV.", "At a charge of +2, its 2 nearest Y (at first 2.20 Å away) move about 0.25 Å outwards, and its 2 nearest Ca (at first 2.29 Å away) move about 0.25 Å outwards. At a charge of +1, with one unpaired electron and 59% of the atoms' spin on two Y, its 2 nearest Y (at first 2.20 Å away) move about 0.1 Å outwards, and its 2 nearest Ca (at first 2.29 Å away) move about 0.15 Å outwards. At a charge of 0, its 2 nearest Y (at first 2.20 Å away) move about 0.05 Å outwards, and its 2 nearest Ca (at first 2.29 Å away) move about 0.05 Å outwards.", "No run was made at a negative charge, since the search stops where PBEsol shows no level of the defect's own for more electrons, so such a state isn't ruled out.", "HSE06 often makes so wide a gap too narrow, by a few tenths of an eV or, in the widest, by over 2 eV, so levels may lie further from one edge or both than is given, and one just inside the true gap may be missed.", "The remaining notes are on the crystal's structure and ground state.", "Another structure of this formula, one from the Materials Project in space group Fd-3m, lies 17 meV per atom below the crystal."]}, "run_times": {"this_property": ["Our DFT code, r²SCAN single point (14 atoms, 81 k-points): 7 s on 4 vCPUs (AMD EPYC).", "Our DFT code, HSE06 single point (14 atoms, 24 k-points): 10 s on 16 vCPUs (AMD EPYC).", "Our DFT code, r²SCAN single point with band energies (14 atoms, 96 k-points, bands at 4 k-points): 7 s on 4 vCPUs (AMD EPYC).", "Our DFT code, r²SCAN DFPT Γ-point phonons, permittivity and Born charges with their ground state (14 atoms, 81 k-points, further k-points of its own for the field's response): 35 s on 16 vCPUs (AMD EPYC).", "pydefect, finite-size charge corrections, 10 runs: 2 to 3 s each on 4 vCPUs, summing to 22 s.", "Its runs, timed or not, include those on the perfect crystal, and the semilocal search for the defect's structures."]}}